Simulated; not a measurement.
{"formula": "Au2AgAl", "space_group": "P4/mmm", "property": "plasma frequency and Fermi velocity", "method": {"name": "r²SCAN", "program": "The DFT code and BoltzTraP2 26.3.1", "known_error": "In our tests on 28 metals, its plasma frequencies missed the measured ones by 13% in the median and were mostly too high, most of all in the magnets Fe and FeSn, at 1.7 and 2.6 times the measured."}, "notes": ["BoltzTraP2 interpolated the bands from 288 irreducible k-points. The sums over the Fermi surface are at 300 K, without spin–orbit coupling. The plasma frequency is Drude's, unscreened. All electrons are taken to have one mean free path λ, which isn't calculated. Correlations that make electrons heavier are left out."], "caution": "The crystal's structure or ground state is in some doubt; see the notes after the results.", "values": {"plasma_frequency_eV": 7.77, "rms_fermi_velocity_1e5_m_per_s": 12.6, "resistivity_times_mean_free_path_1e-16_ohm_m2": 10.5, "lowest_plasma_frequency_eV": 7.11, "highest_plasma_frequency_eV": 8.08, "resistivity_times_mean_free_path_along_best_axis_1e-16_ohm_m2": 9.77, "resistivity_times_mean_free_path_along_worst_axis_1e-16_ohm_m2": 12.5}, "structure": {"cell": {"a": 3.107, "c": 6.908}, "sites": [["Au", "2g", 0, 0, 0.2786], ["Ag", "1c", 0.5, 0.5, 0], ["Al", "1d", 0.5, 0.5, 0.5]], "relaxed_in": "r²SCAN", "starting_structure": "a calculated one from the Alexandria database"}, "ground_state": {"method": "r²SCAN", "program": "dft", "energy_above_hull_meV_per_atom": 13, "magnetic_order": "none"}, "notes_on_the_results": {"notes": ["The plasma frequency is 8.08 eV in the ab plane and 7.11 along c, with a root mean square of 7.77. On their own k-mesh, these sums have 0.24 states per eV and atom at the Fermi level.", "The resistivity times λ is 9.77 × 10⁻¹⁶ Ω m² in the ab plane and 12.5 along c, with a harmonic mean of 10.5.", "The remaining notes are on the crystal's structure and ground state.", "Learned potentials relaxed some other structures of this formula and put them higher, and DFT didn't calculate them, so one may still be lower."]}, "run_times": {"this_property": ["r²SCAN single point with band energies, 3 runs (4 atoms, 648 k-points): from 9 s (bands at 320 k-points) to 12 s (bands at 288 k-points) on 4 vCPUs (AMD EPYC), summing to 33 s.", "BoltzTraP2, band interpolation and Boltzmann transport, 2 runs (4 atoms, 5 bands): 8 s (126 irreducible k-points) and 10 s (288 irreducible k-points) on 4 vCPUs (Intel Xeon).", "Together these used 3.4 vCPU-minutes."]}}